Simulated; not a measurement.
{"formula": "BaSnSi3O9", "space_group": "P-6c2", "property": "elastic stiffness", "method": {"name": "r²SCAN, from the stresses under strains of about 1% with the atoms relaxed, at 0 K", "program": "dft", "known_error": "In our tests of r²SCAN on semiconductors and insulators without moments, the bulk modulus was typically 6% from the measured one (167 crystals), and the shear modulus 4%, mostly too high (57)."}, "notes": ["The constants are the independent ones, in Voigt's notation, with x along a and y in the plane of a and b.", "The first three moduli are a polycrystal's, as Hill's means of Reuss's and Voigt's bounds, and they give the sound speeds and the Debye temperature. The hydrostatic bulk modulus is a single crystal's, in the limit of zero pressure. The minimum conductivity is Cahill's estimate of what vibrations alone would carry in the same solid fully disordered, at high temperature, and isn't the crystal's.", "An elastically stable crystal can still have unstable vibrations.", "The values leave out spin–orbit coupling.", "The remaining notes are on the crystal's structure and ground state.", "The gap in r²SCAN is typically 20 to 30% too narrow, by our tests."], "structure": {"cell": {"a": 6.753, "c": 9.888}, "sites": [["Ba", "2a", 0, 0, 0], ["Sn", "2c", "1/3", "2/3", 0], ["Si", "6k", 0.4479, 0.0503, 0.25], ["O", "6k", 0.4173, 0.2774, 0.25], ["O", "12l", 0.0873, 0.41, 0.1144]], "relaxed_in": "r²SCAN", "starting_structure": "a measured one from the Crystallography Open Database"}, "values": {"bulk_modulus_GPa": 119, "shear_modulus_GPa": 55.0, "young_modulus_GPa": 143, "poisson_ratio": 0.3, "elastically_stable": true, "elastic_constants_GPa": {"C11": 188, "C12": 75.5, "C13": 85.6, "C33": 202, "C44": 54.3}, "density_g_per_cm3": 4.12, "hydrostatic_bulk_modulus_GPa": 119, "bulk_modulus_bounds_GPa": [119, 119], "shear_modulus_bounds_GPa": [55.0, 55.0], "universal_anisotropy_index": 0.01, "bulk_over_shear_modulus": 2.16, "young_moduli_along_x_y_z_GPa": [141, 141, 147], "linear_compressibilities_along_x_y_z_per_TPa": [3.02, 3.02, 2.39], "longitudinal_sound_speed_km_per_s": 6.83, "transverse_sound_speed_km_per_s": 3.65, "mean_sound_speed_km_per_s": 4.08, "debye_temperature_K": 505, "minimum_lattice_thermal_conductivity_W_per_m_K": 1.4}, "ground_state": {"method": "r²SCAN", "program": "dft", "energy_above_hull_meV_per_atom": 0, "magnetic_order": "none"}, "run_times": {"this_property": ["r²SCAN relaxation in a fixed cell for the elastic constants, 3 runs (28 atoms, 75 k-points): from 29 s to 40 s (both of those: 5 steps) on 4 vCPUs, summing to 98 s.", "r²SCAN relaxation in a fixed cell for the elastic constants (28 atoms, 75 k-points, 5 steps): 32 s on 16 vCPUs (AMD EPYC).", "r²SCAN relaxation in a fixed cell for the elastic constants (28 atoms, 75 k-points, 5 steps): 5 s on one H100 GPU.", "Together these used 15 vCPU-minutes and 5 s of an H100."]}}